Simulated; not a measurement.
{"formula": "Fr2AgAlI6", "space_group": "Fm-3m", "property": "refractive index and optical absorption", "method": {"name": "r²SCAN+rVV10 by independent particles, moved to HSE06's gap, without excitons, local fields, phonons or spin–orbit coupling", "program": "dft", "known_error": "In our tests on 54 crystals with direct gaps over 1.2 eV, it missed the refractive index measured below the gap by 3% on average, while Abbe numbers were about a quarter too high, and absorption near the edge was often only half the measured."}, "notes": ["If p, d or f levels of I form a band edge, spin–orbit coupling mixes them, which can brighten a weak or forbidden transition, though not one that parity forbids.", "The onsets share the error of HSE06's gap. In our tests on 80 compounds of Cu or Ag, HSE06 missed the measured gap by 0.35 eV on average, and was usually too narrow.", "The remaining notes are on the crystal's structure and ground state.", "Nearly all the compounds of Fr from which the hull is built are copies of like elements' compounds, so a missing competing phase is likelier than usual.", "The ground state's two gaps alone don't show whether spin–orbit coupling has inverted the bands.", "r²SCAN+rVV10 puts Cu's and Ag's filled d levels too high, so such a compound's gap is typically 1 to 2 eV too narrow, and can close.", "With spin–orbit coupling a gap in r²SCAN+rVV10 is usually too narrow, unless the bands are inverted, so it needn't be nearer the real one than the gap without."], "caution": "Some of these results are doubtful; see the notes after them.", "structure": {"cell": {"a": 11.581}, "sites": [["Fr", "8c", 0.25, 0.25, 0.25], ["Ag", "4a", 0, 0, 0], ["Al", "4b", 0.5, 0.5, 0.5], ["I", "24e", 0.2597, 0, 0]], "relaxed_in": "r²SCAN+rVV10", "starting_structure": "a guess, made by putting other elements into a known structure and scaling its cell"}, "values": {"refractive_index_at_long_wavelengths": 2.25, "electronic_permittivity": 5.06, "refractive_index_at_589_nm": 2.28, "abbe_number": null, "onset_of_direct_absorption_at_1_per_μm_eV": 1.25, "onset_above_band_gap_eV": 0.44, "onset_of_direct_absorption_at_10_per_μm_eV": 4.12, "direct_absorption_at_589_nm_per_μm": 4.3, "efficiency_of_an_ideal_solar_cell_0.5_μm_thick_by_direct_absorption_percent": 18.1}, "ground_state": {"method": "r²SCAN+rVV10", "program": "dft", "energy_above_hull_meV_per_atom": 68, "magnetic_order": "none"}, "notes_on_the_results": {"notes": ["Every transition is moved up by 0.41 eV, which makes the least direct gap 0.82 eV, as in HSE06. That is also its band gap.", "The transition across r²SCAN+rVV10's least direct gap, at Γ, is forbidden or nearly so: its Kane energy 2|p|²/m is under 0.01 eV. The first transition at that point whose mean Kane energy is 1 eV or more lies 0.42 eV higher.", "Direct absorption that is under 1 per μm, but can still matter in a thick piece, begins at the least direct gap of 0.82 eV.", "Up to 8 eV, the mean ε₂, smoothed by 0.1 eV, has peaks of 1.2 at 3.0 eV, 4.4 at 4.8 eV and 7.1 at 7.3 eV.", "Light of 589 nm lies above the direct gap, so the index there is the real part of a complex one, which we haven't tested and which can change fast with the wavelength. The index rises by 0.0066 from 656 to 486 nm, for an Abbe number of 195.3, which doesn't count, since the crystal absorbs at or near those wavelengths.", "Sunlight (AM1.5G) offers 53.4 mA/cm² above the band gap of 0.82 eV, of which a film 500 nm thick on a mirror, with no reflection at its front, absorbs 37.5. With only the radiative loss of a perfect absorber with that gap, a film's efficiency would be 18.1%.", "Spin–orbit coupling, which is left out, narrows the least direct gap by 0.32 eV, and may move the onsets by as much. The absorption at 589 nm could then be much stronger. A solar cell's efficiency could be far from this one."]}, "run_times": {"this_property": ["HSE06 single point with band energies (10 atoms, 3×3×3 k-mesh, bands at 3 k-points): 20 s on 32 vCPUs (Intel Xeon).", "HSE06 single point (10 atoms, 3×3×3 k-mesh): 18 s on 16 vCPUs (Intel Xeon).", "r²SCAN+rVV10 single point with independent-particle optics, 2 runs (10 atoms, 5×5×5 k-mesh): 61 s (1 k-point for the optics, 15 empty bands) and 9.7 min (66 empty bands, k·p interpolation between the k-points) on 4 vCPUs (Intel Xeon).", "Together these used 58 vCPU-minutes."]}}